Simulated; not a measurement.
{"material": "Hf3Nb2Ga3", "space_group": "P6_3/mcm (193)", "method": "Plane-wave PAW DFT in our DFT code, on a perfect, fully ordered crystal, which may really be disordered, or stable only at another pressure or temperature. The main method, r²SCAN, relaxed it at 0 K within its space group, and searched its primitive cell for a lower electronic or magnetic state. Its Fermi surface is in r²SCAN, PBEsol, LAK (the meta-GGA of Lebeda, Aschebrock and Kümmel), HSE06 and r²SCAN with spin–orbit coupling, all from that structure and any moments, with no further search. Spin–orbit coupling is left out unless it's named. The interpolated bands were cut into sheets at a row of energies, for a thermal mean at 295 K, and Chambers's formula was summed over the electrons' semiclassical orbits on them, without magnetic breakdown. Except in any section on phonons, the scattering isn't calculated. Every state is assumed to have either the same mean free path λ or the same relaxation time, whose size then cancels from the weak-field Hall coefficient. In r²SCAN, PBEsol, LAK, HSE06 and r²SCAN with spin–orbit coupling the sheets are the program's coarser ones, since the run with the usual ones failed. The Hall tensors for assumed scattering in r²SCAN, PBEsol, LAK, HSE06 and r²SCAN with spin–orbit coupling, at 295 K, and any bands' parts of them, come instead from further runs, in which our own code summed the weak-field limit of Chambers's formula over the sheets' triangles, with no orbits. Those sheets were cut at the usual accuracy, though in HSE06 and r²SCAN with spin–orbit coupling without the program's optional refinement.", "definitions": "The Hall tensor R is that of E = (R B) × J, and is negative for electrons. Its mean is a third of its trace. The Hall density is 1/|eR|, from that mean, and counts the carriers only for a single round pocket. ρλ is the resistivity times an equal path, and its mean is that of the mean conductivity. The Hall mobility is the size of the mean R over the mean resistivity, so in an anisotropic metal it mixes directions. It's left out where the anisotropy is extreme, or puts it above the mobility for every choice of axes. The ballistic conductance is per area of the named plane. x lies along a, y in the plane of a and b, and z at right angles to both.", "tests": "Our tests, as shares of a Hall tensor's largest component (or of 0.5e-10 m³/C, if that is more), for assumed scattering: in the main method, finer meshes and sheets moved about 4,000 metals' tensors at 0 K by a median 0.3%, about one in 100 by over 10%, and the worst by 56%. Our own sum over the triangles stands in for the orbits where the usual sheets failed, where ρλ differs over tenfold between directions, or where the tensors at 0 and 295 K lie very far apart. In PBEsol, VASP with BoltzTraP2 repeated 131 cells of up to 8 atoms within a median 2.5% for equal paths and 5% for equal times, though a tenth were over about 20% off, and the worst 73%. The finer settings moved the mean transverse magnetoresistance at 100 T nm by a median 0.3% of itself and up to 20%, where it's over 0.001%. HSE06's k-mesh is twice as coarse as the others', and neither it nor the phonons' meshes were tested.", "lab_check": "Our Hall coefficients missed their lab check, which was fixed beforehand for equal paths. In 15 nonmagnetic compounds at room temperature, two of them silicides and none an aluminide, the main method's differed from the measured ones by a median 59%, with one sign wrong, and 5 of 14 elements' signs were wrong too. For equal times the compounds' differed by 57%, with no sign wrong. With the phonons' own scattering they differed by 39%, with no sign wrong, in the 14 that gave a value. Most of the measurements are of films or were read off figures, and three doubtful ones were left out. Other studies of three of our worst misses, which we looked for only afterwards, differ from those used by up to tenfold and lie nearer to ours, so these figures may overstate our errors up to twofold.", "doubts": ["Some of these results are doubtful; see the notes after them."], "with_the_phonons'_scattering": "Its phonons weren't calculated, so its stability is unchecked too.", "Hall_coefficient_at_295_K_for_assumed_scattering_1e-10_m3_C": {"r²SCAN": {"equal_mean_free_paths": {"field along a": -8.51, "field along c": -4.96, "mean": -7.32}, "equal_relaxation_times": {"field along a": -3.73, "field along c": 4.62, "mean": -0.948}}, "PBEsol": {"equal_mean_free_paths": {"field along a": -8.57, "field along c": -5.01, "mean": -7.38}, "equal_relaxation_times": {"field along a": -4.63, "field along c": 4.91, "mean": -1.45}}, "LAK": {"equal_mean_free_paths": {"field along a": -9.21, "field along c": -5.75, "mean": -8.06}, "equal_relaxation_times": {"field along a": -3.35, "field along c": 3.41, "mean": -1.1}}, "HSE06": {"equal_mean_free_paths": {"field along a": -7.88, "field along c": -7.88, "mean": -7.88}, "equal_relaxation_times": {"field along a": -2.36, "field along c": 2.24, "mean": -0.826}}, "r²SCAN with spin–orbit coupling": {"equal_mean_free_paths": {"field along a": -9.31, "field along c": -5.24, "mean": -7.95}, "equal_relaxation_times": {"field along a": -4.17, "field along c": 4.62, "mean": -1.24}}}, "its_mean_for_equal_paths": {"sign": "All 5 methods with a value have it negative, though they share that assumption.", "range_across_methods_1e-10_m3_C": 0.74, "as_percent_of_their_mean_size": 9.6}, "from_that_mean": {"r²SCAN": {"sign": "as of electrons", "Hall_density_1e22_per_cm3": 0.852, "Hall_density_per_atom": 0.157, "Hall_mobility_for_each_nm_of_path_cm2_V_s": 2.34}, "PBEsol": {"sign": "as of electrons", "Hall_density_1e22_per_cm3": 0.846, "Hall_density_per_atom": 0.155, "Hall_mobility_for_each_nm_of_path_cm2_V_s": 2.34}, "LAK": {"sign": "as of electrons", "Hall_density_1e22_per_cm3": 0.775, "Hall_density_per_atom": 0.142, "Hall_mobility_for_each_nm_of_path_cm2_V_s": 2.56}, "HSE06": {"sign": "as of electrons", "Hall_density_1e22_per_cm3": 0.792, "Hall_density_per_atom": 0.145, "Hall_mobility_for_each_nm_of_path_cm2_V_s": 2.46}, "r²SCAN with spin–orbit coupling": {"sign": "as of electrons", "Hall_density_1e22_per_cm3": 0.785, "Hall_density_per_atom": 0.144, "Hall_mobility_for_each_nm_of_path_cm2_V_s": 2.53}}, "by_band_in_r²SCAN_for_equal_paths": {"about": "The bands near the Fermi level, upwards in energy, but for those with next to no part. Two that a screw axis sticks together on a face of the zone count as one.", "bands": [{"percent_of_the_conductivity": 2.2, "part_of_the_mean_Hall_coefficient_1e-10_m3_C": 1.76}, {"percent_of_the_conductivity": 97.8, "part_of_the_mean_Hall_coefficient_1e-10_m3_C": -9.06}, {"percent_of_the_conductivity": 0.1, "part_of_the_mean_Hall_coefficient_1e-10_m3_C": -0.031}]}, "magnetoresistance": {"about": "The rise of the resistivity in a field, in % and to no finer than 0.001, for equal paths. It depends only on the field times the path. A mean is over fields and currents along x, y and z. These values have no lab check.", "transverse_mean": {"r²SCAN": {"100 T nm": 3.0, "1000 T nm": 61.0}, "PBEsol": {"100 T nm": 2.8, "1000 T nm": 59.0}, "LAK": {"100 T nm": 3.1, "1000 T nm": 62.0}, "HSE06": {"100 T nm": 2.8, "1000 T nm": 55.0}, "r²SCAN with spin–orbit coupling": {"100 T nm": 2.9, "1000 T nm": 61.0}}, "longitudinal_mean": {"r²SCAN": {"100 T nm": 1.5, "1000 T nm": 24.0}, "PBEsol": {"100 T nm": 1.3, "1000 T nm": 24.0}, "LAK": {"100 T nm": 1.5, "1000 T nm": 23.0}, "HSE06": {"100 T nm": 1.3, "1000 T nm": 20.0}, "r²SCAN with spin–orbit coupling": {"100 T nm": 1.3, "1000 T nm": 21.0}}, "in_r²SCAN_at_100_T_nm": {"field along x": {"current along x": 2.1, "current along y": 4.3, "current along z": 2.3}, "field along y": {"current along x": 4.4, "current along y": 1.9, "current along z": 2.3}, "field along z": {"current along x": 2.4, "current along y": 2.4, "current along z": 0.36}}}, "Fermi_surface": {"r²SCAN": {"rho_lambda_1e-16_ohm_m2": {"along a": 34.6, "along c": 26.1, "mean": 31.2}, "mean_speed_1e5_m_s": 4.06, "ballistic_conductance_1e15_S_m2": {"(0001)": 0.253, "(10-10)": 0.209, "(11-20)": 0.212, "(10-11)": 0.257}}, "PBEsol": {"rho_lambda_1e-16_ohm_m2": {"along a": 35.2, "along c": 26.1, "mean": 31.5}, "mean_speed_1e5_m_s": 3.88, "ballistic_conductance_1e15_S_m2": {"(0001)": 0.253, "(10-10)": 0.204, "(11-20)": 0.209, "(10-11)": 0.255}}, "LAK": {"rho_lambda_1e-16_ohm_m2": {"along a": 35.4, "along c": 25.9, "mean": 31.5}, "mean_speed_1e5_m_s": 4.11, "ballistic_conductance_1e15_S_m2": {"(0001)": 0.253, "(10-10)": 0.206, "(11-20)": 0.208, "(10-11)": 0.256}}, "HSE06": {"rho_lambda_1e-16_ohm_m2": {"along a": 34.8, "along c": 27.6, "mean": 32.0}, "mean_speed_1e5_m_s": 4.73, "ballistic_conductance_1e15_S_m2": {"(0001)": 0.237, "(10-10)": 0.205, "(11-20)": 0.208, "(10-11)": 0.249}}, "r²SCAN with spin–orbit coupling": {"rho_lambda_1e-16_ohm_m2": {"along a": 35.1, "along c": 26.1, "mean": 31.5}, "mean_speed_1e5_m_s": 3.99, "ballistic_conductance_1e15_S_m2": {"(0001)": 0.252, "(10-10)": 0.206, "(11-20)": 0.21, "(10-11)": 0.255}}}, "at_0_K": {"Hall_coefficient_1e-10_m3_C": {"r²SCAN": {"equal_mean_free_paths": {"field along a": -9.4, "field along c": -9.79, "mean": -9.53}, "equal_relaxation_times": {"field along a": -4.71, "field along c": 3.62, "mean": -1.93}}}, "largest_change_of_a_component_with_finer_meshes_and_sheets_in_r²SCAN": {"equal_mean_free_paths": {"1e-10_m3_C": 0.11, "percent_of_the_largest_component": 1.2}, "equal_relaxation_times": {"1e-10_m3_C": 0.024, "percent_of_the_largest_component": 0.5}}}, "copper_calculated_likewise": {"Hall_coefficient_at_295_K_1e-10_m3_C": {"with_the_phonons'_scattering": {"r²SCAN": -0.399, "PBEsol": -0.389, "RPBE": -0.477}, "equal_mean_free_paths": {"r²SCAN": -0.357, "PBEsol": -0.358, "LAK": -0.35, "HSE06": -0.375}, "equal_relaxation_times": {"r²SCAN": -0.452, "PBEsol": -0.453, "LAK": -0.444, "HSE06": -0.472}}, "transverse_magnetoresistance_at_100_T_nm_percent": {"r²SCAN": 0.027, "PBEsol": 0.027, "LAK": 0.027, "HSE06": 0.028}}, "structure_in_r²SCAN": {"conventional_cell": {"lengths_A": [7.9006, 7.9006, 5.4363], "angles_deg": [90.0, 90.0, 120.0]}, "primitive_vectors_A": [[7.9006, 0.0, 0.0], [-3.9503, 6.8421, 0.0], [0.0, 0.0, 5.4363]], "fractional_sites": [["Hf", 0.2472, 0.0, 0.25], ["Hf", 0.0, 0.2472, 0.25], ["Hf", 0.7528, 0.7528, 0.25], ["Hf", 0.7528, 0.0, 0.75], ["Hf", 0.0, 0.7528, 0.75], ["Hf", 0.2472, 0.2472, 0.75], ["Nb", 0.3333, 0.6667, 0.0], ["Nb", 0.6667, 0.3333, 0.5], ["Nb", 0.6667, 0.3333, 0.0], ["Nb", 0.3333, 0.6667, 0.5], ["Ga", 0.6039, 0.0, 0.25], ["Ga", 0.0, 0.6039, 0.25], ["Ga", 0.3961, 0.3961, 0.25], ["Ga", 0.3961, 0.0, 0.75], ["Ga", 0.0, 0.3961, 0.75], ["Ga", 0.6039, 0.6039, 0.75]]}, "notes_on_the_results": {"doubts": ["In HSE06 the program warned of a possible lower state, with a gap or unpaired spins, though true metals can get that warning too. None was searched for.", "For a field along at least one axis, the Hall coefficient's sign depends on the scattering."]}, "run_times": ["r²SCAN relaxation of the crystal, with a search for lower electronic states, in our DFT code (16 atoms): 289 s on 32 vCPUs (Intel Xeon).", "r²SCAN Fermi sheets at 295 K, with their orbits in a magnetic field, in our DFT code, in which at least one calculation stopped for want of memory: 52 s on 16 vCPUs (AMD EPYC).", "r²SCAN Fermi sheets at 295 K, with their orbits in a magnetic field, in our DFT code (16 atoms): 217 s on 16 vCPUs (AMD EPYC).", "r²SCAN Fermi sheets at 0 K, with their orbits in a magnetic field, in our DFT code, 2 runs (16 atoms): 46 to 63 s each on 16 vCPUs (AMD EPYC, AMD EPYC 9755).", "PBEsol Fermi sheets at 295 K, with their orbits in a magnetic field, in our DFT code, in which at least one calculation stopped for want of memory: 45 s on 16 vCPUs (AMD EPYC 9R45).", "PBEsol Fermi sheets at 295 K, with their orbits in a magnetic field, in our DFT code (16 atoms): 119 s on 16 vCPUs (AMD EPYC).", "LAK Fermi sheets at 295 K, with their orbits in a magnetic field, in our DFT code, in which at least one calculation stopped for want of memory: 65 s on 16 vCPUs (AMD EPYC).", "LAK Fermi sheets at 295 K, with their orbits in a magnetic field, in our DFT code (16 atoms): 242 s on 16 vCPUs (Intel Xeon).", "HSE06 Fermi sheets at 295 K, with their orbits in a magnetic field, in our DFT code, in which at least one calculation stopped for want of memory: 143 s on 16 vCPUs (Intel Xeon).", "HSE06 Fermi sheets at 295 K, with their orbits in a magnetic field, in our DFT code (16 atoms): 80 s on 16 vCPUs (AMD EPYC).", "r²SCAN with spin–orbit coupling Fermi sheets at 295 K, with their orbits in a magnetic field, in our DFT code, in which at least one calculation stopped for want of memory: 1,907 s on 16 vCPUs (Intel Xeon).", "r²SCAN with spin–orbit coupling Fermi sheets at 295 K, with their orbits in a magnetic field, in our DFT code (16 atoms): 133 s on 16 vCPUs (AMD EPYC 9R45).", "r²SCAN Fermi sheets at 295 K, for the sum over their triangles, in our DFT code (16 atoms): 150 s on 16 vCPUs (AMD EPYC).", "PBEsol Fermi sheets at 295 K, for the sum over their triangles, in our DFT code, 2 runs (16 atoms): 198 to 333 s each on 16 vCPUs (Intel Xeon).", "LAK Fermi sheets at 295 K, for the sum over their triangles, in our DFT code, 2 runs (16 atoms): 106 to 424 s each on 16 vCPUs (AMD EPYC).", "HSE06 Fermi sheets at 295 K, for the sum over their triangles, in our DFT code (16 atoms): 161 s on 16 vCPUs (AMD EPYC).", "r²SCAN with spin–orbit coupling Fermi sheets at 295 K, for the sum over their triangles, in our DFT code, in which at least one calculation stopped for want of memory: 502 s on 16 vCPUs (Intel Xeon).", "r²SCAN with spin–orbit coupling Fermi sheets at 295 K, for the sum over their triangles, in our DFT code (16 atoms): 209 s on 32 vCPUs (AMD EPYC)."]}